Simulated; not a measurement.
{"formula": "Na2Pb2Ge2O7", "space_group": "P-3", "property": "orbital make-up of the electronic states", "method": {"name": "r²SCAN, with Löwdin's projections of the states", "program": "our DFT code", "known_error": "In our tests on 61 crystals, our DFT code and VASP agreed within 0.05 eV on a centre and 1 point on a share nine times in ten, but another choice of orbitals often changes a share by 10 to 60% of itself, and typically moves a centre by 0.1 eV, or by 0.3 for an early metal's d and 0.7 for a metal's p."}, "notes": ["Our DFT code projects the states on free atoms' orbitals, made orthogonal by Löwdin's method, and our own script averages over energy, so counts and shares are approximate.", "A shell's centre is the mean energy of the middle 80% of its filled states, over all its element's atoms, and its marks are the means around their 10% and 90% points. Its count includes its share of the bonds, so a formally empty shell has one too.", "What a shell has below the lowest energy that is counted, as in the 2s bands of N, O and F, is left out, so its count can be short.", "Energies are from the valence-band top, and states are counted down to −12 eV, or −17 for Pb 6s and Ge 4s. A shell may have gaps between its marks, so its centre is a mean and needn't be a level. Weight in a distant band can pull a mark far out, and the centre too.", "The shares of the highest filled and the lowest empty state are means over any states that are degenerate with them. Those within 0.3 eV can differ, since a flatter band nearby can outweigh that state.", "The rest of the states lies in shells that aren't named, such as most elements' outer s, or in no orbital, as between the atoms. Most metals' empty p shells aren't projected on, so their neighbours' counts and shares take in part of that weight.", "These states are calculated without spin–orbit coupling, which would split Pb 6p.", "The remaining notes are on the crystal's structure and ground state.", "The gap in r²SCAN is typically 20 to 30% too narrow, by our tests."], "values": {"filled_shells": {"Pb 6s": {"electrons_per_atom": 1.7, "centre_eV": -5.47, "lower_mark_eV": -7.7, "upper_mark_eV": -0.4}, "Pb 6p": {"electrons_per_atom": 1.1, "centre_eV": -2.47, "lower_mark_eV": -5.0, "upper_mark_eV": -0.5}, "Ge 4s": {"electrons_per_atom": 0.5, "centre_eV": -7.01, "lower_mark_eV": -8.8, "upper_mark_eV": -5.1}, "Ge 4p": {"electrons_per_atom": 1.0, "centre_eV": -3.95, "lower_mark_eV": -6.5, "upper_mark_eV": -2.4}, "O 2p": {"electrons_per_atom": 5.0, "centre_eV": -2.22, "lower_mark_eV": -5.5, "upper_mark_eV": -0.8}}, "shares_within_0.3_eV_of_the_valence_band_top_percent": {"O 2p": 63, "Pb 6s": 23, "Pb 6p": 11, "Ge 4p": 1, "the rest": 2}, "shares_within_0.3_eV_of_the_conduction_band_bottom_percent": {"Pb 6p": 70, "O 2p": 16, "Ge 4p": 2, "Ge 4s": 1, "the rest": 11}, "shares_of_the_highest_filled_state_percent": {"O 2p": 60, "Pb 6s": 29, "Pb 6p": 9, "Ge 4p": 1, "the rest": 2}, "shares_of_the_lowest_empty_state_percent": {"Pb 6p": 72, "O 2p": 14, "Ge 4p": 2, "Ge 4s": 1, "the rest": 11}}, "structure": {"cell": {"a": 5.542, "c": 7.459}, "sites": [["Na", "2d", "1/3", "2/3", 0.4461], ["Pb", "2d", "1/3", "2/3", 0.8807], ["Ge", "2c", 0, 0, 0.2418], ["O", "1a", 0, 0, 0], ["O", "6g", 0.0539, 0.3269, 0.6945]], "relaxed_in": "r²SCAN", "starting_structure": "a calculated one, made by putting other elements into a structure from the Materials Project or the Crystallography Open Database and relaxing it with the learned potential PET-OMat"}, "ground_state": {"method": "r²SCAN", "program": "our DFT code", "energy_above_hull_meV_per_atom": 0, "magnetic_order": "none"}, "run_times": {"this_property": ["Our DFT code, r²SCAN single point with density of states (13 atoms, 144 k-points, 1,152-point k-mesh for the density of states): 20 s on 16 vCPUs (Intel Xeon)."]}}